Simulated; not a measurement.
{"formula": "Ca2AgSbO6", "space_group": "P2_1/m", "property": "Mössbauer parameters", "of": {"nucleus": "121Sb"}, "method": {"name": "r²SCAN", "program": "dft", "known_error": "In our tests its isomer shifts missed 16 measured ones by 0.5 mm/s on average, and its quadrupole couplings missed 83 measured ones of various elements, three of them Sb's, by 10% in the median."}, "notes": ["The parameters are for atoms at rest. Velocities are for the γ ray of 37.13 keV. The coupling is eQVzz, for the ground level's tabulated quadrupole moment Q of −543 mb (Stone, IAEA, INDC(NDS)-0833, 2021).", "The isomer shift is against InSb, from the density at the nucleus by a straight line that is fitted to the measured shifts of 16 sites. In our tests that line put InSb itself at +0.47 mm/s, and not at zero. How well it ranks similar crystals hasn't been tested.", "Spin–orbit coupling is left out, which can move the gradients at and beside Sb. In our tests it moved some heavy elements' by next to nothing, and Bi's in Bi₂Se₃ by over half.", "The remaining notes are on the crystal's structure and ground state.", "In our tests on oxides and fluorides of Cu or Ag that is beyond divalent, the gap in r²SCAN was typically 45 to 65% narrower than HSE06's, which may itself be too wide."], "structure": {"cell": {"a": 5.706, "b": 7.594, "c": 6.05, "beta": 102.91}, "sites": [["Ag", "2a", 0, 0, 0], ["Ca", "2e", 0.0303, 0.25, 0.5776], ["Ca", "2e", 0.5439, 0.25, 0.0445], ["Sb", "2d", 0.5, 0, 0.5], ["O", "2e", 0.5933, 0.25, 0.4437], ["O", "2e", 0.9034, 0.25, 0.9299], ["O", "4f", 0.157, 0.0415, 0.3294], ["O", "4f", 0.3776, 0.0536, 0.7668]], "relaxed_in": "r²SCAN", "starting_structure": "a calculated one from the Materials Project"}, "values": {"sites": {"Sb": {"isomer_shift_mm_per_s": 7.72, "quadrupole_coupling_mm_per_s": 7.13, "Vzz_1e21_V_per_m2": -16.3, "asymmetry": 0.27, "Vzz_axis": "towards a neighbouring O"}}}, "ground_state": {"method": "r²SCAN", "program": "dft", "energy_above_hull_meV_per_atom": 51, "magnetic_order": "none"}, "notes_on_the_results": {"notes": ["By Löwdin's projections, Sb's valence shell holds 0.98 s and 1.79 p electrons, of which the p orbital along the axis of Vzz holds 0.60 electrons, and the two across it 0.60 each on average. These counts move charge from anions to cations, so they compare only between sites with like neighbours, and to about 0.03 electron. In our tests an imbalance of under 0.2 electron followed the gradient poorly. In a few test crystals an s electron was worth about −19 mm/s of shift, and a p electron +1."]}, "run_times": {"this_property": ["r²SCAN single point with electric field gradients (20 atoms, 150 k-points): 10 s on 16 vCPUs (AMD EPYC).", "r²SCAN single point (20 atoms, 150 k-points): 12 s on 16 vCPUs (AMD EPYC).", "Together these used 5.9 vCPU-minutes."]}}